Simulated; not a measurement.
{"formula": "Li2SrSnS4", "space_group": "I-42m", "property": "effective masses", "method": {"name": "r²SCAN without spin–orbit coupling or phonons, as the bare bands' conductivity masses, averaged over each edge's carriers at 300 K", "program": "The DFT code and BoltzTraP2 26.3.1", "known_error": "In our tests against HSE06 with spin–orbit coupling, r²SCAN's mean masses were 8% off for the electrons of 12 semiconductors and 13% off for the holes of nine, which were mostly too light."}, "notes": ["A carrier's mass is the harmonic mean over directions.", "The distance to the next band is the least at one k-point, among the states within 0.1 eV of the edge.", "Coordinates of k are in the reciprocal axes of the conventional cell.", "The remaining notes are on the crystal's structure and ground state.", "The gap in r²SCAN is typically 20 to 30% too narrow, by our tests."], "values": {"electron_mass_mₑ": 0.8, "electron_masses_by_direction_mₑ": {"in the ab plane": 0.8, "along c": 0.78}, "electron_density_of_states_mass_mₑ": 0.74, "effective_density_of_conduction_states_at_300_K_per_cm3": 1.6e+19, "conduction_bottom_at": "zone-boundary point k = (0, 0, 1)", "distance_to_the_next_conduction_band_eV": 1.31, "hole_mass_mₑ": 0.98, "hole_masses_by_direction_mₑ": {"in the ab plane": 0.8, "along c": 1.8}, "hole_density_of_states_mass_mₑ": 0.99, "effective_density_of_valence_states_at_300_K_per_cm3": 2.5e+19, "valence_top_at": "zone-boundary point k = (0, 0, 1)", "distance_to_the_next_valence_band_eV": 0.39}, "structure": {"cell": {"a": 6.693, "c": 8.011}, "sites": [["Li", "4d", 0, 0.5, 0.25], ["Sr", "2a", 0, 0, 0], ["Sn", "2b", 0, 0, 0.5], ["S", "8i", 0.2074, 0.2074, 0.3289]], "relaxed_in": "r²SCAN", "starting_structure": "a measured one from the Crystallography Open Database"}, "ground_state": {"method": "r²SCAN", "program": "dft", "energy_above_hull_meV_per_atom": 0, "magnetic_order": "none"}, "run_times": {"this_property": ["r²SCAN single point with band energies, 2 runs (8 atoms, 75 k-points): 10 s (bands at 40 k-points) and 13 s (bands at 71 k-points) on 4 vCPUs (AMD EPYC).", "r²SCAN single point with band energies, 3 runs (8 atoms, 75 k-points): from 12 s (bands at 195 k-points) to 14 s (bands at 320 k-points) on 16 vCPUs (AMD EPYC), summing to 38 s.", "BoltzTraP2, band interpolation and Boltzmann transport (8 atoms, 4 bands, 278 irreducible k-points): 6 s on 4 vCPUs (AMD EPYC).", "Together these used 12 vCPU-minutes."]}}